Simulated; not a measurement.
{"step": "Si3H8* + Cl* → SiH3SiH2SiH2* + HCl*", "face": "ScSi(010)", "about": "Part of a network of reactions for the thermal atomic layer deposition of ScSi on itself. The slab was cut from the crystal at rev-vdW-DF2's lattice (a = 3.975, b = 9.870, c = 3.658 Å), and is 7.6 Å thick, with its lowest 50% of atoms held and Sc and Si outermost. In rev-vdW-DF2 it had the lowest surface energy of 26 endings of 9 low-index faces that aren't polar, each in its smallest cell, at chemical potentials midway between those of the film's equilibria with its two neighbouring solids. In rev-vdW-DF2's tests of this slab with Cl, CO and an adatom, a finer k-mesh than the energies' moved an energy of adsorption by up to 0.01 eV (0.6%), a wider cell (where the site was the same) by 0.007 eV (0.3%), and more held layers by 0.02 eV (1.1%), where the percentages are of those energies' mean size. Its low work function can bring the program's warning of density in the vacuum, but 7.5 Å more vacuum moved the energies of HN(CH₃)₂, CH₃ and Br by at most 0.001 eV (0.1% of their binding).", "method": "Plane-wave PAW DFT in our DFT code. rev-vdW-DF2 made the structures and vibrations, from starts that learned potentials proposed, and r²SCAN+rVV10, optB88-vdW and RPBE are single points on those structures. optB88-vdW is close kin to rev-vdW-DF2, so their agreement shows little, and RPBE has no dispersion, so it binds large fragments too weakly. A star marks what is adsorbed. Each fragment is alone in its cell on a clean face, where a film that grows is crowded and rough. Energies are electronic, with no zero-point energy unless they say so. The slab is Sc32Si32, with its lowest 32 atoms held, in a cell of 1.16 nm² by 25 Å, with a dipole correction. Its k-mesh is 2×2 shifted for structures and 3×3 for energies, which are extrapolated from a Gaussian smearing of 0.2 eV. Each energy had a search for lower electronic states. rev-vdW-DF2's also tested for a magnet, and the other methods have spin only where it found one. Wavenumbers are with the slab held still, so by the reduced mass the stretch of a bond to one of its atoms is too low, by up to about half where that atom is much the lighter. Reactants and products are each at their lowest found, and apart, from runs that aren't among those timed here. For a metal complex that any cycle doses, a whole silane, H2, O2, O3 and N2O, that is only among the forms in which it lands from the gas. Atoms count as bonded within 1.22 times the sum of their covalent radii plus 0.1 Å, and hollows of different stacking aren't told apart.", "search": "The learned potential PET-MAD began 36 scans and 80 guesses with the bonds half made, and refined the lowest. Another learned potential climbed from 32 copies of the lowest tops. DFT tried 1 of the lowest paths, and a lower one may exist. Moves between sites and conformers are taken to be faster than the step. One calculator jumped between all these structures, which is the likely cause of any warning on its trajectory's energy.", "known_errors": ["Against 15 barriers of small molecules on Ru, Rh, Ir and NiAl, derived from measurements (three are those of functionals that match molecular beams, one of them RPBE), the mean absolute error was 0.41 eV (46% of the mean size) in rev-vdW-DF2, 0.50 (55%) in r²SCAN+rVV10, 0.35 (39%) in optB88-vdW and 0.16 (18%) in RPBE. On average rev-vdW-DF2 put the 7 from the gas 0.56 eV (77%) too low, the 5 splittings on the surface 0.29 eV (31%) too low and the 3 recombinations 0.28 eV (22%) too high. In rev-vdW-DF2, 29 differences between them of over 0.2 eV (0.87 on average) were 58% off, and 86% had the right sign. So rev-vdW-DF2 missed our pass mark (0.2 eV and 25%, with differences under 50% off and 85% right in sign). RPBE met it. Trends between faces are barely tested. No measured case had a halogen, a precursor or a large ligand, or was on Mo or a silicide.", "A random 162 steps were searched again on PET-MAD alone, about three times as hard and from another seed. In rev-vdW-DF2 its top was over 0.1 eV lower (about 14% of a typical barrier) in 24, and that much higher in 11. Only 10 of the lower ones were converged saddles that lead to the products, and those were at most 0.5 eV lower.", "As a test of the program alone, VASP made r²SCAN+rVV10 single points on the same structures for 1099 steps of smaller fragments without spin. Its barriers differed from our DFT code's by a mean 0.004 eV (0.6% of their mean size), and by at most 0.03."], "outcome": "On the lowest proposed path DFT couldn't converge this step's saddle, so the barrier is only an estimate, which may be too high or too low. The top is no stationary point: DFT relaxed it with its reacting coordinates held where PET-MAD's path was highest, and with springs on any other bond within the adsorbate that was about to part. ", "in_rev-vdW-DF2": {"apart": {"Si3H8*": "Si to 2 Sc (×3); H to 1 Sc (×4)", "Cl*": "Cl to 2 Sc", "SiH3SiH2SiH2*": "Si to 2 Sc and 1 Si; H to 1 Sc (×4); Si to 2 Sc (×2)"}, "at_the_top": {"bonds_to_the_slab_Å": {"Si1–Sc(s)": [2.72, 2.8], "Si1–Si(s)": [2.82], "H2–Sc(s)": [1.98], "H3–Sc(s)": [2.0], "Si5–Sc(s)": [3.13], "H7–Sc(s)": [2.17], "Si8–Sc(s)": [2.75, 3.04], "H9–Sc(s)": [2.12], "Cl12–Sc(s)": [2.65]}, "own_bonds_Å": {"Si1–H2": 1.76, "Si1–H3": 1.65, "Si1–H4": 1.5, "Si1–Si5": 2.37, "Si5–H6": 1.51, "Si5–H7": 1.58, "Si5–Si8": 2.35, "Si8–H9": 1.57, "Si8–H11": 1.51, "H10–Cl12": 1.31}, "bader_charge_e": -1.78, "bader_charges_e": {"Si1": 1.21, "Si5": 0.91, "Si8": 0.89, "Cl12": -0.38}, "work_function_eV": {"clean": 2.93, "with_it": 3.92}, "d_band_centre_of_the_bonded_atoms_when_clean_eV": 1.38, "largest_move_of_a_slab_atom_Å": 0.18, "wavenumbers_cm-1": "485i 136i 45 62 120 128 137 146 185 197 252 332 343 396 425 445 489 525 543 589 605 637 756 798 931 963 1051 1168 1231 1410 1677 1731 2043 2063 2092 2272"}}, "notes": ["HCl* has no energy, as it relaxed to Cl* + H*."], "doubts": ["Some of these results are doubtful; see the notes after them."], "notes_on_the_results": {"doubts": ["No minimum was found for HCl on this face, so the barrier leaves out the products. With HCl as a gas they lie 2.63 eV above the reactants in rev-vdW-DF2, and 0.48 eV above this top, so freeing it takes at least that much more."]}, "run_times": ["a search for a fragment's poses with the learned potential PET-MAD (75 atoms): 835 s on 16 vCPUs (Intel Xeon).", "a search for a step's saddles with the learned potential PET-MAD (76 atoms): 2,961 s on 16 vCPUs (AMD EPYC).", "rev-vdW-DF2 search for a saddle and its ends in our DFT code, with the learned potential PET-MAD choosing the steps, 2 runs (76 atoms): 424 to 4,457 s each on 16 vCPUs (AMD EPYC).", "rev-vdW-DF2 relaxation of a slab in our DFT code (64 atoms): 66 s on 16 vCPUs (Intel Xeon).", "rev-vdW-DF2 single point on a slab in our DFT code, with a search for lower electronic states, 3 runs (64 to 76 atoms): 26 to 243 s each on 16 vCPUs (AMD EPYC, Intel Xeon).", "r²SCAN+rVV10 single point on a slab in our DFT code, with a search for lower electronic states, 2 runs (64 to 76 atoms): 99 to 172 s each on 16 vCPUs (AMD EPYC, Intel Xeon).", "optB88-vdW single point on a slab in our DFT code, with a search for lower electronic states, 2 runs (64 to 76 atoms): 34 to 95 s each on 16 vCPUs (AMD EPYC, Intel Xeon).", "RPBE single point on a slab in our DFT code, with a search for lower electronic states, 2 runs (64 to 76 atoms): 39 to 48 s each on 16 vCPUs (Intel Xeon).", "searches for saddles and their ends with a learned potential, and not DFT (76 atoms): 26 s on one shared H100.", "rev-vdW-DF2 force constants of an adsorbate by finite differences in our DFT code, 2 runs (76 atoms): 419 to 537 s each on 16 vCPUs (AMD EPYC)."]}